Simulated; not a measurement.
{"formula": "Sc2Hf3NbN6", "space_group": "C2/m", "property": "Bader charges", "method": {"name": "r²SCAN, with Bader's analysis of the density", "program": "our DFT code", "known_error": "In our tests on over 100 crystals, our DFT code's and VASP's mean charges of an element differed by 0.01 e in the median, and by about 0.3 e at most, in perchlorates, where our DFT code's match a calculation with all the electrons."}, "notes": ["A Bader charge is not an oxidation state: in a salt it's usually smaller, and in an alloy it also counts how the atoms share the space.", "Our own script averages the atoms' charges, and gives any maximum of the density on a bond between two like atoms of a non-metal or metalloid to those atoms.", "Electrons between the atoms, as in an electride, count as an atom's unless the density has a maximum there.", "The values leave out spin–orbit coupling."], "values": {"mean_charges_e": {"Sc": 1.78, "Hf": 2.16, "Nb": 1.6, "N": -1.94}, "mean_basin_volumes_Å3": {"Sc": 8.7, "Hf": 10.6, "Nb": 12.8, "N": 12.3}}, "structure": {"cell": {"a": 5.511, "b": 9.563, "c": 5.486, "beta": 109.64}, "sites": [["Sc", "4g", 0, 0.1664, 0], ["Hf", "2c", 0, 0, 0.5], ["Hf", "4h", 0, 0.333, 0.5], ["Nb", "2b", 0, 0.5, 0], ["N", "4i", 0.2465, 0, 0.2593], ["N", "8j", 0.2459, 0.1696, 0.7465]], "relaxed_in": "r²SCAN", "starting_structure": "a calculated one from the Alexandria database"}, "ground_state": {"method": "r²SCAN", "program": "our DFT code", "energy_above_hull_meV_per_atom": 36, "magnetic_order": "none"}, "run_times": {"this_property": ["Our DFT code, r²SCAN single point with Bader charges (12 atoms, 9×9×9 k-mesh): 25 s on 16 vCPUs (AMD EPYC)."]}}